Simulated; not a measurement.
{"formula": "Ba2SrAl2Sn2", "space_group": "Immm", "property": "plasma frequency and Fermi velocity", "method": {"name": "r²SCAN", "program": "The DFT code and BoltzTraP2 26.3.1", "known_error": "In our tests on 28 metals, its plasma frequencies missed the measured ones by 13% in the median and were mostly too high, most of all in the magnets Fe and FeSn, at 1.7 and 2.6 times the measured."}, "notes": ["BoltzTraP2 interpolated the bands from 420 irreducible k-points. The sums over the Fermi surface are at 300 K, without spin–orbit coupling. The plasma frequency is Drude's, unscreened. All electrons are taken to have one mean free path λ, which isn't calculated. Correlations that make electrons heavier are left out."], "values": {"plasma_frequency_eV": 2.06, "rms_fermi_velocity_1e5_m_per_s": 4.3, "resistivity_times_mean_free_path_1e-16_ohm_m2": 51.2, "lowest_plasma_frequency_eV": 0.74, "highest_plasma_frequency_eV": 2.78, "resistivity_times_mean_free_path_along_best_axis_1e-16_ohm_m2": 28.4, "resistivity_times_mean_free_path_along_worst_axis_1e-16_ohm_m2": 370}, "structure": {"cell": {"a": 4.579, "b": 5.137, "c": 20.676}, "sites": [["Ba", "4i", 0, 0, 0.1818], ["Sr", "2b", 0, 0.5, 0.5], ["Al", "4j", 0.5, 0, 0.4394], ["Sn", "4i", 0, 0, 0.3664]], "relaxed_in": "r²SCAN", "starting_structure": "a calculated one from the Open Quantum Materials Database"}, "ground_state": {"method": "r²SCAN", "program": "dft", "energy_above_hull_meV_per_atom": 19, "magnetic_order": "none"}, "notes_on_the_results": {"notes": ["The plasma frequency is 2.78 eV along a, 2.10 along b and 0.74 along c, with a root mean square of 2.06. On their own k-mesh, these sums have 0.30 states per eV and atom at the Fermi level.", "The resistivity times λ is 28.4 × 10⁻¹⁶ Ω m² along a, 48.4 along b and 370 along c, with a harmonic mean of 51.2."]}, "run_times": {"this_property": ["r²SCAN single point with band energies (7 atoms, 240 k-points, bands at 62 k-points): 12 s on 4 vCPUs (AMD EPYC).", "r²SCAN single point with band energies, 4 runs (7 atoms, 240 k-points): from 9 s (bands at 192 k-points) to 13 s (bands at 320 k-points) on 16 vCPUs (AMD EPYC), summing to 43 s.", "BoltzTraP2, band interpolation and Boltzmann transport, 3 runs (7 atoms, 4 bands): from 2 s (62 irreducible k-points) to 3 s (420 irreducible k-points) on 4 vCPUs (AMD EPYC), summing to 8 s.", "Together these used 13 vCPU-minutes."]}}